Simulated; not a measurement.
{"formula": "Yb4Mg3H14", "space_group": "P-62m", "property": "electronic permittivity and Born charges", "method": {"name": "HSE06 perturbation theory, with the ions held, on the structure from r²SCAN", "program": "dft", "known_error": "In our tests of HSE06 on 19 crystals without moments, the electronic permittivity was typically 2% from the measured one, and at worst 35% too low."}, "notes": ["The indices and the reflectance, at normal incidence, hold well below the gap and above the vibrations, and the polarisability is by Clausius and Mossotti's relation. A single permittivity is a mean over directions, and the single index and the reflectance follow from the mean electronic permittivity. The principal indices are listed lowest first, and the birefringence is their spread.", "Tensors have x along a and y in the plane of a and b, and a Born tensor is that of the atom at its site's listed position, with a row for each direction of the field. An element's sites are numbered in the structure's order.", "The values leave out spin–orbit coupling.", "The remaining notes are on the crystal's structure and ground state.", "r²SCAN binds trivalent Yb too weakly, by about 0.6 eV for each Yb atom beyond its usual error, and divalent YbCl₂ by 0.4, in our tests against measurement.", "r²SCAN puts ytterbium's filled 4f states too high, so the real gap may be much wider than r²SCAN's.", "With spin–orbit coupling a gap in r²SCAN is usually too narrow, so it needn't be nearer the real one than the gap without."], "caution": "Some of these results are doubtful; see the notes after them.", "values": {"electronic_permittivity": 5.1, "refractive_index": 2.26, "principal_refractive_indices": [2.225, 2.276, 2.276], "birefringence": 0.051, "reflectance_below_the_gap": 0.149, "electronic_polarisability_Å3_per_formula_unit": 30.0, "electronic_permittivity_tensor": [[5.18, 0, 0], [0, 5.18, 0], [0, 0, 4.95]], "born_charges_e": [{"site": "Yb1", "mean": 1.87, "tensor": [[2.01, -0.01, 0], [0.01, 2.01, 0], [0, 0, 1.6]]}, {"site": "Yb2", "mean": 1.47, "tensor": [[1.44, 0, 0], [0, 1.44, 0], [0, 0, 1.55]]}, {"site": "Mg", "mean": 1.95, "tensor": [[2.26, 0, 0], [0, 1.77, 0], [0, 0, 1.82]]}, {"site": "H1", "mean": -0.96, "tensor": [[-1.02, -0.03, 0], [0.03, -1.02, 0], [0, 0, -0.84]]}, {"site": "H2", "mean": -0.87, "tensor": [[-1.02, 0, 0], [0, -0.86, 0], [0, 0, -0.74]]}, {"site": "H3", "mean": -0.91, "tensor": [[-0.99, 0, 0], [0, -0.9, 0], [0, 0, -0.86]]}, {"site": "H4", "mean": -0.88, "tensor": [[-0.94, 0, 0.12], [0, -0.82, 0], [0.02, 0, -0.88]]}]}, "structure": {"cell": {"a": 6.115, "c": 6.712}, "sites": [["Yb", "2c", "1/3", "2/3", 0], ["Yb", "2e", 0, 0, 0.2339], ["Mg", "3g", 0.4383, 0, 0.5], ["H", "2d", "1/3", "2/3", 0.5], ["H", "3f", 0.7367, 0, 0], ["H", "3g", 0.7739, 0, 0.5], ["H", "6i", 0.382, 0, 0.2163]], "relaxed_in": "r²SCAN", "starting_structure": "a calculated one from the Materials Project"}, "ground_state": {"method": "r²SCAN", "program": "dft", "energy_above_hull_meV_per_atom": 14, "magnetic_order": "none"}, "notes_on_the_results": {"notes": ["Where the gap without exact exchange is narrow or closed, as it is here, HSE06's electronic permittivity can be far off.", "The structure's stability wasn't tested in HSE06. In r²SCAN a vibration at Γ is imaginary, at 119i cm⁻¹."]}, "run_times": {"this_property": ["HSE06 single point (21 atoms, 4×4×4 k-mesh): 55 s on 16 vCPUs (AMD EPYC).", "HSE06 DFPT permittivity and Born charges with their ground state (21 atoms, 4×4×4 k-mesh, 6×6×6 k-mesh for the field's response in a reduced basis, 2×2×2 k-mesh for the exact exchange in that response): 15 min on 32 vCPUs (Intel Xeon).", "Together these used 8.2 vCPU-hours."]}}